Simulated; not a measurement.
{"material": "amorphous Be₀.₉Ti₀.₁O₁.₁ on monolayer WSe₂", "family": "amorphous insulators on monolayer channels", "design": {"channel": "WSe2", "host": "Be", "guest": "Ti", "share": 0.1, "nitrogen": 0}, "what": "one cell of amorphous Be₀.₉Ti₀.₁O₁.₁", "formula": "Be61Ti7O75", "method": "Quenched from the melt with the learned potential PET-MAD, which also gave the vibrations, and relaxed with its cell in r²SCAN (our DFT code). The gap with vibrations is from one snapshot, so its difference from the gap at rest is noisy. A gap is at Γ. It passes over one filled level for every 20 anions, and up to as many empty ones that are spread over fewer than ten atoms. The optical permittivity is from r²SCAN in VASP.", "check_against_measurements": {"summary": "This method failed its check, against 20 barriers for holes by photoemission on MoS₂ and WS₂ of one or more layers. A change of insulator was 1.31 eV off (root mean square), where 0.5 was allowed and predicting no change gives 1.28. The values were 1.0 eV off, and the worst, one each of TiO₂ and ZnO, 2.5 eV. Three changes of channel on silica were 0.95 eV off, against 0.57. Six conduction edges by internal photoemission were from 0.4 eV too low to 1.4 eV too high. These figures are from before hydrogen was tethered to the anions in the melt. The channel's gap, which the barrier for electrons subtracts, is unchecked, as are the density, the permittivity and the bonds.", "properties": {}}, "caveats": ["By our own rule, a cell is partly crystallised if its cations' strongest Bragg peak is over half a perfect crystal's. Glassy ones have 0.15 to 0.4 of it, and some lie between.", "The hybrid's gaps of these glasses can miss those of real films by about 2 eV either way. Silica's is 9.9 eV against a measured 8.9 (Afanas'ev and Stesmans, 2000)."], "quench_ps": 15.6, "partly_crystallised": false, "density_g_cm3": 2.497, "optical_permittivity_zz": 2.976, "gap_ev": {"r2scan": 3.75, "hse06": 5.077, "dielectric_dependent_pbe0": 6.763, "dielectric_dependent_pbe0_with_vibrations": 6.593}, "cations": {"Be": {"anions_around": 3.443, "median_bond_angstrom": 1.579}, "Ti": {"anions_around": 5.143, "median_bond_angstrom": 1.917}}, "largest_force_left_ev_angstrom": 0.016, "structure_from_learned_potential": {"lattice_angstrom": [[11.172, 0.0, 0.0], [0.0, 11.172, 0.0], [0.0, 0.0, 11.172]], "sites_fractional": [["O", 0.9976, 0.5415, 0.1325], ["O", 0.0763, 0.9157, 0.005], ["O", 0.0583, 0.9626, 0.3647], ["Be", 0.1028, 0.1563, 0.1519], ["O", 0.6838, 0.5054, 0.4759], ["O", 0.2246, 0.8772, 0.7454], ["Be", 0.3964, 0.6654, 0.5582], ["Ti", 0.1312, 0.6351, 0.1753], ["O", 0.9637, 0.15, 0.1388], ["O", 0.3172, 0.3254, 0.6569], ["O", 0.2266, 0.4814, 0.8298], ["O", 0.8769, 0.5626, 0.3429], ["Be", 0.0148, 0.5627, 0.6382], ["Be", 0.6639, 0.218, 0.0428], ["Be", 0.0034, 0.5231, 0.9972], ["O", 0.1064, 0.2516, 0.2865], ["O", 0.3247, 0.3618, 0.2705], ["Be", 0.3409, 0.0389, 0.4633], ["O", 0.4658, 0.5069, 0.0644], ["Ti", 0.7118, 0.5809, 0.3243], ["Be", 0.8594, 0.0654, 0.1206], ["Be", 0.2788, 0.4716, 0.3428], ["Be", 0.9645, 0.5989, 0.4483], ["O", 0.4446, 0.8276, 0.229], ["Be", 0.1911, 0.6088, 0.923], ["Be", 0.5701, 0.0101, 0.5137], ["Be", 0.4553, 0.1561, 0.1715], ["O", 0.8911, 0.3586, 0.5292], ["Be", 0.9839, 0.6775, 0.8132], ["O", 0.2947, 0.0987, 0.7037], ["Be", 0.2418, 0.2437, 0.5639], ["Be", 0.7601, 0.7472, 0.7084], ["O", 0.0733, 0.5177, 0.5145], ["O", 0.6717, 0.5748, 0.9374], ["Ti", 0.7762, 0.4667, 0.6101], ["O", 0.0508, 0.6983, 0.6919], ["Be", 0.7209, 0.8536, 0.4103], ["O", 0.6808, 0.6127, 0.6941], ["Be", 0.047, 0.182, 0.7934], ["O", 0.484, 0.1994, 0.2982], ["Be", 0.8127, 0.7902, 0.904], ["O", 0.4753, 0.5392, 0.5623], ["O", 0.3086, 0.1742, 0.4601], ["Be", 0.192, 0.7382, 0.7108], ["Be", 0.007, 0.9601, 0.8924], ["O", 0.6467, 0.3239, 0.1348], ["O", 0.5883, 0.2134, 0.929], ["O", 0.6211, 0.8869, 0.4968], ["O", 0.2036, 0.5763, 0.3015], ["Be", 0.5897, 0.2148, 0.3831], ["O", 0.4557, 0.9393, 0.7919], ["O", 0.9186, 0.2298, 0.781], ["O", 0.8785, 0.3544, 0.2204], ["Be", 0.4579, 0.2513, 0.9564], ["O", 0.8473, 0.6846, 0.8153], ["Be", 0.9351, 0.0219, 0.3731], ["Be", 0.9146, 0.3696, 0.8036], ["O", 0.2907, 0.455, 0.4746], ["O", 0.5114, 0.1649, 0.7], ["Be", 0.7837, 0.8473, 0.1205], ["Be", 0.195, 0.014, 0.7448], ["Be", 0.9585, 0.2446, 0.2455], ["O", 0.4943, 0.748, 0.661], ["Be", 0.6066, 0.1537, 0.8075], ["Be", 0.3886, 0.2624, 0.3834], ["Be", 0.8314, 0.9526, 0.5548], ["Ti", 0.5099, 0.592, 0.9317], ["Be", 0.4214, 0.0339, 0.6869], ["O", 0.7269, 0.1035, 0.094], ["O", 0.2958, 0.9505, 0.3667], ["O", 0.1839, 0.041, 0.1729], ["Be", 0.892, 0.4933, 0.2147], ["O", 0.1063, 0.2648, 0.538], ["Be", 0.8284, 0.1422, 0.7258], ["O", 0.484, 0.7539, 0.9098], ["O", 0.491, 0.0352, 0.1216], ["O", 0.9329, 0.1652, 0.3833], ["Be", 0.103, 0.3052, 0.9699], ["Be", 0.494, 0.8327, 0.5423], ["O", 0.7986, 0.743, 0.0346], ["Be", 0.1931, 0.9596, 0.0626], ["Be", 0.3119, 0.5765, 0.7615], ["O", 0.0494, 0.6247, 0.917], ["O", 0.6748, 0.7428, 0.3275], ["O", 0.6199, 0.1331, 0.4929], ["O", 0.2654, 0.6929, 0.8357], ["O", 0.3742, 0.2749, 0.8589], ["O", 0.1425, 0.2776, 0.8343], ["O", 0.4383, 0.9833, 0.553], ["Be", 0.7506, 0.5722, 0.8146], ["Be", 0.273, 0.3456, 0.8041], ["O", 0.8276, 0.9424, 0.4133], ["Be", 0.6263, 0.0117, 0.1209], ["O", 0.4259, 0.2617, 0.09], ["O", 0.7506, 0.5485, 0.1664], ["Be", 0.5807, 0.8091, 0.2384], ["Be", 0.9452, 0.7436, 0.5813], ["O", 0.7222, 0.0819, 0.7895], ["O", 0.6571, 0.8841, 0.1544], ["Be", 0.7483, 0.3188, 0.2314], ["Be", 0.1798, 0.989, 0.302], ["Be", 0.7583, 0.9549, 0.8165], ["Ti", 0.798, 0.2223, 0.4954], ["Be", 0.541, 0.6086, 0.6724], ["O", 0.7132, 0.2669, 0.3536], ["O", 0.0187, 0.4374, 0.7073], ["Be", 0.5478, 0.4658, 0.4555], ["Be", 0.0363, 0.824, 0.3526], ["O", 0.2684, 0.6346, 0.625], ["O", 0.8862, 0.9318, 0.1486], ["Be", 0.3749, 0.8354, 0.3505], ["Be", 0.207, 0.5464, 0.5291], ["Be", 0.2091, 0.3074, 0.2068], ["Ti", 0.342, 0.8457, 0.8697], ["O", 0.8762, 0.9165, 0.8792], ["O", 0.5493, 0.4864, 0.308], ["O", 0.6965, 0.3036, 0.6114], ["Ti", 0.4944, 0.3934, 0.1743], ["O", 0.4545, 0.5481, 0.7872], ["Be", 0.0631, 0.2205, 0.4152], ["O", 0.8438, 0.0884, 0.5954], ["Be", 0.1003, 0.4184, 0.816], ["O", 0.0028, 0.4016, 0.9324], ["Be", 0.4161, 0.9198, 0.1269], ["O", 0.0015, 0.7381, 0.4511], ["O", 0.0685, 0.7893, 0.2146], ["O", 0.1657, 0.2681, 0.0815], ["O", 0.6847, 0.8369, 0.7998], ["O", 0.2299, 0.6164, 0.056], ["Be", 0.0306, 0.3802, 0.5692], ["O", 0.4922, 0.3277, 0.4873], ["O", 0.8869, 0.5968, 0.5805], ["Be", 0.7432, 0.6201, 0.0503], ["O", 0.8007, 0.4461, 0.7788], ["Be", 0.0084, 0.8768, 0.1204], ["Be", 0.3911, 0.4123, 0.5623], ["O", 0.316, 0.9071, 0.0233], ["O", 0.8415, 0.8299, 0.6208], ["Be", 0.5448, 0.8225, 0.781], ["Be", 0.5713, 0.2359, 0.5864], ["O", 0.4095, 0.7583, 0.4563], ["O", 0.0743, 0.0479, 0.8045], ["Be", 0.38, 0.2158, 0.7335]]}, "structure_after_r2scan": {"lattice_angstrom": [[11.221, -0.189, -0.168], [-0.189, 10.975, 0.141], [-0.168, 0.141, 11.267]], "sites_fractional": [["O", 0.9882, 0.5483, 0.1254], ["O", 0.0739, 0.9185, 0.0051], ["O", 0.059, 0.9687, 0.3619], ["Be", 0.1036, 0.1576, 0.1521], ["O", 0.6842, 0.508, 0.4782], ["O", 0.2277, 0.8779, 0.7461], ["Be", 0.3954, 0.6615, 0.5606], ["Ti", 0.1264, 0.6386, 0.1726], ["O", 0.9658, 0.1528, 0.1421], ["O", 0.3175, 0.3287, 0.6592], ["O", 0.2316, 0.4772, 0.8373], ["O", 0.8782, 0.5608, 0.3425], ["Be", 0.0185, 0.5617, 0.6379], ["Be", 0.662, 0.2202, 0.0437], ["Be", 0.0026, 0.5211, 0.9944], ["O", 0.1075, 0.2584, 0.2911], ["O", 0.328, 0.3661, 0.2726], ["Be", 0.3399, 0.0363, 0.4599], ["O", 0.468, 0.5109, 0.0647], ["Ti", 0.7126, 0.5802, 0.3254], ["Be", 0.8592, 0.0678, 0.121], ["Be", 0.2766, 0.4727, 0.3428], ["Be", 0.9661, 0.5978, 0.4484], ["O", 0.4437, 0.8232, 0.2299], ["Be", 0.1949, 0.6089, 0.927], ["Be", 0.5687, 0.0096, 0.514], ["Be", 0.4524, 0.1559, 0.1747], ["O", 0.8923, 0.3571, 0.5338], ["Be", 0.9872, 0.6772, 0.8096], ["O", 0.2887, 0.1024, 0.6866], ["Be", 0.2436, 0.2247, 0.5754], ["Be", 0.7607, 0.7484, 0.7081], ["O", 0.0741, 0.5165, 0.5169], ["O", 0.6758, 0.5706, 0.9353], ["Ti", 0.7757, 0.4647, 0.6137], ["O", 0.0539, 0.6985, 0.691], ["Be", 0.7179, 0.8538, 0.412], ["O", 0.6835, 0.6097, 0.6937], ["Be", 0.0451, 0.1792, 0.7897], ["O", 0.481, 0.2023, 0.3001], ["Be", 0.82, 0.7908, 0.9038], ["O", 0.4779, 0.5401, 0.5649], ["O", 0.3059, 0.1721, 0.4596], ["Be", 0.195, 0.7368, 0.7119], ["Be", 0.0069, 0.9616, 0.8895], ["O", 0.643, 0.324, 0.1347], ["O", 0.5848, 0.2134, 0.9299], ["O", 0.6183, 0.8873, 0.4937], ["O", 0.1914, 0.5687, 0.2977], ["Be", 0.594, 0.2078, 0.3758], ["O", 0.4564, 0.9441, 0.7886], ["O", 0.9181, 0.2261, 0.7817], ["O", 0.8784, 0.3547, 0.2173], ["Be", 0.4561, 0.2463, 0.9591], ["O", 0.8513, 0.6872, 0.8162], ["Be", 0.9361, 0.0244, 0.3737], ["Be", 0.9175, 0.3669, 0.8061], ["O", 0.2914, 0.462, 0.4735], ["O", 0.5081, 0.1697, 0.6976], ["Be", 0.7809, 0.8458, 0.1168], ["Be", 0.1919, 0.013, 0.7371], ["Be", 0.9618, 0.2483, 0.2458], ["O", 0.4953, 0.7481, 0.6617], ["Be", 0.6019, 0.1563, 0.8084], ["Be", 0.3897, 0.2642, 0.3874], ["Be", 0.831, 0.9524, 0.5544], ["Ti", 0.5152, 0.5924, 0.9307], ["Be", 0.4189, 0.037, 0.6802], ["O", 0.7277, 0.1064, 0.0961], ["O", 0.2966, 0.9473, 0.362], ["O", 0.1856, 0.0432, 0.1698], ["Be", 0.8886, 0.4969, 0.2138], ["O", 0.1076, 0.2588, 0.5451], ["Be", 0.8205, 0.1453, 0.7243], ["O", 0.4878, 0.7571, 0.9096], ["O", 0.4936, 0.0366, 0.1284], ["O", 0.9331, 0.1687, 0.3864], ["Be", 0.1028, 0.3023, 0.9722], ["Be", 0.4926, 0.8309, 0.5412], ["O", 0.8015, 0.7435, 0.0325], ["Be", 0.1942, 0.9614, 0.0609], ["Be", 0.3146, 0.5741, 0.7655], ["O", 0.0545, 0.6223, 0.9127], ["O", 0.6743, 0.7435, 0.3278], ["O", 0.6174, 0.1357, 0.4926], ["O", 0.2715, 0.6911, 0.8376], ["O", 0.3701, 0.2616, 0.8602], ["O", 0.1408, 0.2733, 0.8393], ["O", 0.4378, 0.9817, 0.552], ["Be", 0.7535, 0.5691, 0.8156], ["Be", 0.2717, 0.3397, 0.8086], ["O", 0.8261, 0.9457, 0.414], ["Be", 0.6264, 0.0105, 0.1197], ["O", 0.4223, 0.2613, 0.0897], ["O", 0.7461, 0.5493, 0.1686], ["Be", 0.5793, 0.8048, 0.2352], ["Be", 0.9438, 0.7425, 0.5778], ["O", 0.7143, 0.0854, 0.7893], ["O", 0.653, 0.8772, 0.1438], ["Be", 0.7485, 0.3181, 0.2276], ["Be", 0.1806, 0.9901, 0.2988], ["Be", 0.7539, 0.9578, 0.8174], ["Ti", 0.8003, 0.2219, 0.4936], ["Be", 0.5435, 0.6079, 0.6741], ["O", 0.7146, 0.268, 0.351], ["O", 0.0221, 0.4354, 0.7097], ["Be", 0.5465, 0.4691, 0.4576], ["Be", 0.0379, 0.8268, 0.3512], ["O", 0.2697, 0.6314, 0.6297], ["O", 0.8845, 0.9319, 0.1486], ["Be", 0.374, 0.8319, 0.3481], ["Be", 0.2076, 0.5449, 0.5316], ["Be", 0.2094, 0.3128, 0.2112], ["Ti", 0.3458, 0.848, 0.8712], ["O", 0.874, 0.9237, 0.878], ["O", 0.5504, 0.4873, 0.3091], ["O", 0.6995, 0.3015, 0.6126], ["Ti", 0.4934, 0.3934, 0.1763], ["O", 0.4567, 0.5463, 0.7888], ["Be", 0.0668, 0.2226, 0.4188], ["O", 0.839, 0.0874, 0.5984], ["Be", 0.1033, 0.4175, 0.8192], ["O", 0.0047, 0.3974, 0.9333], ["Be", 0.416, 0.9182, 0.1278], ["O", 0.0019, 0.7408, 0.451], ["O", 0.0704, 0.7945, 0.2162], ["O", 0.1667, 0.2741, 0.0862], ["O", 0.6842, 0.8364, 0.7926], ["O", 0.2286, 0.6207, 0.0604], ["Be", 0.0336, 0.3754, 0.5738], ["O", 0.4876, 0.3311, 0.4907], ["O", 0.8905, 0.5942, 0.5795], ["Be", 0.7449, 0.6174, 0.0495], ["O", 0.8055, 0.4446, 0.7818], ["Be", 0.0065, 0.8818, 0.1212], ["Be", 0.3892, 0.4133, 0.5627], ["O", 0.3159, 0.9096, 0.0222], ["O", 0.8418, 0.8261, 0.6166], ["Be", 0.544, 0.8248, 0.7776], ["Be", 0.5697, 0.2397, 0.5826], ["O", 0.4058, 0.7547, 0.4567], ["O", 0.0745, 0.0437, 0.7954], ["Be", 0.3819, 0.2204, 0.732]]}, "run_times": ["r²SCAN and HSE06 on the channel in our DFT code, 2 runs (3 to 12 atoms): 24 to 45 s each on 16 vCPUs (AMD EPYC, Intel Xeon).", "melt, quench and vibrations of the glass with PET-MAD, 6 runs (143 atoms): 4,485 to 5,767 s each on 4 vCPUs (AMD EPYC).", "r²SCAN relaxation of the glass in our DFT code, 6 runs (143 atoms): 129 to 551 s each on 16 vCPUs (AMD EPYC, Intel Xeon).", "levels of the glass in our DFT code, once with HSE06 and twice with dielectric-dependent PBE0, 6 runs (143 atoms): 207 to 788 s each on 16 vCPUs (AMD EPYC, Intel Xeon).", "melt and quench of the film with PET-MAD, 16 runs (180 atoms): 1,360 to 6,644 s each on 4 vCPUs (AMD EPYC, Intel Xeon).", "relaxation of the sheet on the film with PET-MAD and D3, 16 runs (216 atoms): 603 to 1,295 s each on 4 vCPUs (AMD EPYC).", "r²SCAN+rVV10 relaxation of the stack in our DFT code, 16 runs (216 atoms): 62 to 134 s each on 16 vCPUs (AMD EPYC, Intel Xeon)."]}